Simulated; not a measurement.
{"step": "NH* + O* → OH* + N*", "face": "hexagonal MoSi₂(10-11)", "about": "Part of a network of reactions for the thermal atomic layer deposition of MoSi2 on itself. The slab was cut from the crystal at rev-vdW-DF2's lattice (a = 4.612, c = 6.600 Å), and is 6.8 Å thick, with its lowest 45% of atoms held and Si outermost. In rev-vdW-DF2 it had the lowest surface energy, by only 0.7%, of 24 endings of 6 low-index faces that aren't polar, each in its smallest cell, at chemical potentials midway between those of the film's equilibria with its two neighbouring solids. In rev-vdW-DF2's tests of this slab with Cl, CO and an adatom, a finer k-mesh than the energies' moved an energy of adsorption by up to 0.02 eV (1.5%), a wider cell (where the site was the same) by 0.02 eV (1.3%), and more held layers by 0.03 eV (2.0%), where the percentages are of those energies' mean size. The solid MoSi2 of a cycle's reactions is the usual form, against which this one's static energy is +0.028 eV an atom in rev-vdW-DF2. The film is taken to be this form of the crystal, though it may grow in another, or be amorphous.", "method": "Plane-wave PAW DFT in our DFT code. rev-vdW-DF2 made the structures and vibrations, from starts that learned potentials proposed, and r²SCAN+rVV10, optB88-vdW and RPBE are single points on those structures. optB88-vdW is close kin to rev-vdW-DF2, so their agreement shows little, and RPBE has no dispersion, so it binds large fragments too weakly. A star marks what is adsorbed. Each fragment is alone in its cell on a clean face, where a film that grows is crowded and rough. Energies are electronic, with no zero-point energy unless they say so. The slab is Mo18Si42, with its lowest 27 atoms held, in a cell of 1.07 nm² by 22.5 Å, with a dipole correction. Its k-mesh is 2×2 shifted for structures and 3×3 for energies, which are extrapolated from a Gaussian smearing of 0.2 eV. Each energy had a search for lower electronic states. rev-vdW-DF2's also tested for a magnet, and the other methods have spin only where it found one. Wavenumbers are with the slab held still, so by the reduced mass the stretch of a bond to one of its atoms is too low, by up to about half where that atom is much the lighter. Reactants and products are each at their lowest found, and apart, from runs that aren't among those timed here. Atoms count as bonded within 1.22 times the sum of their covalent radii plus 0.1 Å, and hollows of different stacking aren't told apart.", "search": "The learned potential PET-MAD began 18 scans and 40 guesses with the bonds half made, and refined the lowest, which it also tried at 24 other places. Another learned potential climbed from 32 copies of the lowest tops. DFT tried 2 of the lowest paths, and a lower one may exist. Moves between sites and conformers are taken to be faster than the step. One calculator jumped between all these structures, which is the likely cause of any warning on its trajectory's energy.", "known_errors": ["Against 15 barriers of small molecules on Ru, Rh, Ir and NiAl, derived from measurements (three are those of functionals that match molecular beams, one of them RPBE), the mean absolute error was 0.41 eV (46% of the mean size) in rev-vdW-DF2, 0.50 (55%) in r²SCAN+rVV10, 0.35 (39%) in optB88-vdW and 0.16 (18%) in RPBE. On average rev-vdW-DF2 put the 7 from the gas 0.56 eV (77%) too low, the 5 splittings on the surface 0.29 eV (31%) too low and the 3 recombinations 0.28 eV (22%) too high. In rev-vdW-DF2, 29 differences between them of over 0.2 eV (0.87 on average) were 58% off, and 86% had the right sign. So rev-vdW-DF2 missed our pass mark (0.2 eV and 25%, with differences under 50% off and 85% right in sign). RPBE met it. Trends between faces are barely tested. No measured case had a halogen, a precursor or a large ligand, or was on Mo or a silicide.", "A random 162 steps were searched again on PET-MAD alone, about three times as hard and from another seed. In rev-vdW-DF2 its top was over 0.1 eV lower (about 14% of a typical barrier) in 24, and that much higher in 11. Only 10 of the lower ones were converged saddles that lead to the products, and those were at most 0.5 eV lower.", "As a test of the program alone, VASP made r²SCAN+rVV10 single points on the same structures for 1099 steps of smaller fragments without spin. Its barriers differed from our DFT code's by a mean 0.004 eV (0.6% of their mean size), and by at most 0.03."], "outcome": "The top is a saddle that was converged on DFT's forces, with a negative curvature along its mode. DFT relaxations from its two sides gave the structures before and after it. Those could stop at 0.05 eV/Å, so either may be a shelf and no true minimum.", "top_above_the_reactants_eV": {"rev-vdW-DF2": 0.94, "r²SCAN+rVV10": 1.01, "optB88-vdW": 0.94, "RPBE": 1.08, "range": "0.14 eV, 14% of their mean size (0.07 eV without RPBE)"}, "reaction_energy_eV": {"rev-vdW-DF2": 0.86, "r²SCAN+rVV10": 0.89, "optB88-vdW": 0.83, "RPBE": 0.9, "range": "0.07 eV, 8% of their mean size (0.06 eV without RPBE)", "signs": "agree"}, "rates": {"about": "By transition-state theory, at kT/h over the highest in free energy of the top and the two sides, with no tunnelling, diffusion or count of equivalent paths. Where two fragments meet, a constant is per site, and is to be multiplied by both coverages. The adsorbate's atoms vibrate harmonically on a rigid slab, with imaginary modes and those under 50 cm⁻¹ raised to that, which understates the entropy of what is loosely bound.", "°C": [200, 300, 400], "forward": {"rev-vdW-DF2_zero_point_change_to_the_top_eV": -0.14, "rev-vdW-DF2_prefactor_over_the_top_at_300_°C_per_s": "1.0e+13", "log10_rate_constant_per_s": {"rev-vdW-DF2": [4.2, 5.9, 7.1], "r²SCAN+rVV10": [3.7, 5.4, 6.6], "optB88-vdW": [4.5, 6.0, 7.1], "RPBE": [3.0, 4.8, 6.0], "range": [1.5, 1.2, 1.1], "range_without_RPBE": [0.8, 0.6, 0.5]}}, "backward": {"rev-vdW-DF2_zero_point_change_to_the_top_eV": -0.12, "rev-vdW-DF2_prefactor_over_the_top_at_300_°C_per_s": "6.0e+12", "log10_rate_constant_per_s": {"rev-vdW-DF2": [13.0, 13.1, 13.1], "r²SCAN+rVV10": [12.8, 12.8, 12.8], "optB88-vdW": [13.0, 13.0, 13.0], "RPBE": [12.1, 12.3, 12.4], "range": [0.9, 0.8, 0.7], "range_without_RPBE": [0.2, 0.3, 0.3]}}}, "in_rev-vdW-DF2": {"apart": {"NH*": "N to 1 Mo and 2 Si", "O*": "O to 2 Si", "N*": "N to 1 Mo and 2 Si", "OH*": "O to 1 Mo and 1 Si"}, "along_the_path": {"before": {"eV_against_the_top_on_the_structures_mesh": -0.88, "parting_N1–H2_Å": 1.03, "forming_H2–O3_Å": 2.21, "bonded": "N to 1 Mo and 2 Si; O to 1 Mo and 1 Si"}, "top": {"eV_against_the_top_on_the_structures_mesh": 0.0, "parting_N1–H2_Å": 1.49, "forming_H2–O3_Å": 1.12, "bonded": "N to 1 Mo and 2 Si; O to 1 Mo and 1 Si"}, "after": {"eV_against_the_top_on_the_structures_mesh": -0.2, "parting_N1–H2_Å": 2.39, "forming_H2–O3_Å": 0.98, "bonded": "N to 1 Mo and 2 Si; O to 1 Mo and 1 Si"}}, "at_the_top": {"bonds_to_the_slab_Å": {"N1–Si(s)": [1.79, 1.81], "N1–Mo(s)": [2.19], "O3–Si(s)": [1.68], "O3–Mo(s)": [2.24]}, "own_bonds_Å": {"H2–O3": 1.12}, "bader_charge_e": -2.74, "bader_charges_e": {"N1": -1.91, "H2": 0.6, "O3": -1.42}, "work_function_eV": {"clean": 5.07, "with_it": 4.96}, "d_band_centre_of_the_bonded_atoms_when_clean_eV": -0.1, "largest_move_of_a_slab_atom_Å": 0.43, "wavenumbers_cm-1": "871i 222 283 429 528 572 734 995 1633", "structure_Å": "N1 0.00 0.00 0.50; H2 -1.20 -0.74 0.96; O3 -2.06 -1.36 0.59; Mo(s) -1.22 -0.45 -1.27; Si(s) 1.18 -0.98 -0.46; Si(s) 0.08 1.76 0.18; Si(s) -3.61 -1.85 0.14"}}, "run_times": ["a search for a fragment's poses with the learned potential PET-MAD (62 atoms): 76 s on 16 vCPUs (AMD EPYC).", "a search for a step's saddles with the learned potential PET-MAD (63 atoms): 522 s on 16 vCPUs (Intel Xeon).", "rev-vdW-DF2 search for a saddle and its ends in our DFT code, with the learned potential PET-MAD choosing the steps (63 atoms): 279 s on 16 vCPUs (Intel Xeon).", "rev-vdW-DF2 relaxation of a slab in our DFT code (60 atoms): 35 s on 16 vCPUs (Intel Xeon).", "rev-vdW-DF2 single point on a slab in our DFT code, with a search for lower electronic states, 3 runs (60 to 63 atoms): 17 to 367 s each on 16 vCPUs (AMD EPYC, Intel Xeon).", "r²SCAN+rVV10 single point on a slab in our DFT code, with a search for lower electronic states, 2 runs (60 to 63 atoms): 61 to 147 s each on 16 vCPUs (AMD EPYC, Intel Xeon).", "optB88-vdW single point on a slab in our DFT code, with a search for lower electronic states, 2 runs (60 to 63 atoms): 22 to 101 s each on 16 vCPUs (AMD EPYC, Intel Xeon).", "RPBE single point on a slab in our DFT code, with a search for lower electronic states, 2 runs (60 to 63 atoms): 29 to 34 s each on 16 vCPUs (AMD EPYC, Intel Xeon).", "searches for saddles and their ends with a learned potential, and not DFT (63 atoms): 15 s on one shared H100.", "rev-vdW-DF2 force constants of an adsorbate by finite differences in our DFT code (63 atoms): 145 s on 16 vCPUs (Intel Xeon)."]}